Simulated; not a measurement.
{"formula": "TmCu2In", "space_group": "Fm-3m", "property": "relaxed structure and formation energy", "method": {"name": "r²SCAN", "program": "our DFT code", "known_error": "On compounds of trivalent lanthanides with 4f in the core in our tests, it missed measured volumes by 1.5% and five formation enthalpies by 0.1 eV per atom on average. Its competing phases and elements may have used one too. Put on one zero, their energies agreed within 0.13 meV per atom in nine of ten, but about one magnetic run in fifty ended in another state."}, "notes": ["A learned potential took the relaxation's first steps, and DFT finished it. No distortion of lower symmetry was looked for, except any that an order of spins or orbitals brings, so the crystal may be unstable against one.", "The hull is built from a list of measured and predicted phases of these elements, in the same method. Most of those were relaxed by a learned potential and then loosely by DFT, which in a few left the potential's cell as it was.", "The states at the Fermi level are averaged over about 0.1 eV.", "The formation energy is relative to hcp Tm (taken without spin, though weak 5d moments would lower it by about 25 meV per atom), fcc Cu and tetragonal In.", "Our list of phases has no other structure of this formula, so none was compared.", "Tm is calculated as trivalent, with its 4f electrons held in the core, so their moment and levels are left out. Its PAW file is pslibrary's, regenerated with an added f projector that was set by agreement with VASP.", "Holding 4f in the core leaves false steps in formation energy from one lanthanide to the next. The energy above the hull mostly cancels these steps. A frozen 4f shell overstates the lanthanides' contraction. In our r²SCAN tests against measured cells, insulators' volumes were typically 2% too large with Pr or Nd and 1 to 2% too small with Dy to Tm, against 0.5% too large with Y, La or Lu."], "values": {"formation_energy_eV_per_atom": -0.385, "energy_above_hull_meV_per_atom": 33, "band_gap_eV": 0.0, "states_at_fermi_level_per_eV_per_atom": 0.32, "unenhanced_sommerfeld_coefficient_mJ_per_K2_per_mol_of_atoms": 0.77, "density_g_per_cm3": 9.87, "volume_Å3_per_atom": 17.28, "magnetic_order_without_4f_moments": "none", "dimensions_of_bonding": 3, "is_polar": false, "nearest_neighbours_Å": {"Cu–In": 2.82, "Tm–Cu": 2.82}, "neighbours": {"Tm": "8 Cu at 2.82 Å and 6 In at 3.26 Å", "Cu": "4 In at 2.82 Å, 4 Tm at 2.82 Å and 6 Cu at 3.26 Å", "In": "8 Cu at 2.82 Å and 6 Tm at 3.26 Å"}, "lowest_mixture_of_other_formulas": [{"formula": "TmCu4In", "space_group": "F-43m", "share_of_atoms": 0.5, "formation_energy_eV_per_atom": -0.335, "structure_is_from": "the Materials Project"}, {"formula": "TmCuIn", "space_group": "P-62m", "share_of_atoms": 0.5, "formation_energy_eV_per_atom": -0.502, "structure_is_by_analogy": true}], "energy_above_that_mixture_meV_per_atom": 33}, "measured": ["Measured at an unlisted temperature: a = 6.511 Å (Dopovidi Akademii Nauk Ukrains'koi RSR, Seriya B: Geologichni, Khimichni ta Biologichni Nauki, page 34, 1984; COD 1524631). The relaxed volume is 0.1% larger.", "Measured: volume 17.25 Å³/atom (diffraction)."], "structure": {"cell": {"a": 6.514}, "sites": [["Tm", "4a", 0, 0, 0], ["Cu", "8c", 0.25, 0.25, 0.25], ["In", "4b", 0.5, 0.5, 0.5]], "relaxed_in": "r²SCAN", "before_relaxation": {"source": "a measured one from the Crystallography Open Database", "space_group": "Fm-3m", "cell": {"a": 6.511}, "sites": [["Tm", "4a", 0, 0, 0], ["Cu", "8c", 0.25, 0.25, 0.25], ["In", "4b", 0.5, 0.5, 0.5]]}}, "notes_on_the_results": {"notes": ["The relaxed crystal is itself among the listed phases, one from the Materials Project, and the Materials Project or the COD lists a sample in its space group.", "No lower state came from starting with parallel spins."]}, "run_times": {"relaxation_and_ground_state": ["The learned potential PET-OMat, first guess at the structure, which DFT may not use (4 atoms): 6 s on 4 vCPUs (AMD EPYC).", "Our DFT code, r²SCAN single point, 4 runs (4 atoms): from 5 s (8×8×8 k-mesh, light settings) to 7 s (8×8×8 k-mesh, spin-polarised, light settings) on 4 vCPUs (AMD EPYC), summing to 24 s.", "Our DFT code, r²SCAN relaxation, 2 runs (4 atoms): 14 s (15×15×15 k-mesh, 5 steps) and 15 s (8×8×8 k-mesh, 4 steps) on 4 vCPUs (AMD EPYC).", "Our DFT code, r²SCAN single point with band energies (4 atoms, 9×9×9 k-mesh, bands at 108 k-points): 8 s on 4 vCPUs (AMD EPYC).", "Together these used 4.5 vCPU-minutes."]}}